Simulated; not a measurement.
{"formula": "Be2SeS", "space_group": "I-42d", "property": "point defect", "of": {"defect": "Se vacancy"}, "method": {"name": "HSE06 supercell at one k-point, with the atoms held where r²SCAN left them after a search in PBEsol, and corrected for its size", "program": "VASP 6.6.1, with our DFT code for the band gap and the permittivities, and pydefect 0.10.1 for the correction", "known_error": "Seven anion vacancies' levels were 0.5 eV from measured ones on average."}, "notes": ["Charges from +2 to 0 were calculated, in a supercell of 64 atoms whose images lie 10.0 Å apart. There, at one mean-value k-point, away from Γ, VASP relaxed seven defect structures with PBEsol, and then, with r²SCAN, the best at each charge that the defect held. A relaxation stops, often at its first step in the second functional, once it is predicted to gain under 4 meV more in the first or 8 meV in the second, and that gain is counted. One that runs out of steps may have up to 50 meV left. The size correction (after Kumagai and Oba) uses a static permittivity of 7.3.", "The remaining notes are on the crystal's structure and ground state.", "The gap in r²SCAN is typically 20 to 30% too narrow, by our tests."], "caution": "Some of these results are doubtful; see the notes after them.", "values": {"host_band_gap_eV": 3.7, "stable_charges": [2, 1, 0], "further_charges_may_be_stable": true, "transition_levels": [{"charges": "+2/+1", "above_valence_band_eV": 2.02, "below_conduction_band_eV": 1.68}, {"charges": "+1/0", "above_valence_band_eV": 2.09, "below_conduction_band_eV": 1.61}]}, "structure": {"cell": {"a": 5.015, "c": 10.022}, "sites": [["Be", "8d", 0.268, 0.25, 0.125], ["Se", "4a", 0, 0, 0], ["S", "4b", 0, 0, 0.5]], "relaxed_in": "r²SCAN", "starting_structure": "a calculated one from the Alexandria database"}, "ground_state": {"method": "r²SCAN", "program": "our DFT code", "energy_above_hull_meV_per_atom": 10, "magnetic_order": "none"}, "notes_on_the_results": {"notes": ["VASP then ran HSE06 on three of the defect's structures and on the perfect cell, with the atoms held. Those are the states that were stable in r²SCAN or might become so, and the hybrid hasn't tested any other charge. The valence-band top is the perfect cell's highest level, moved by r²SCAN's step from its k-point to the true top, and the gap of 3.7 eV is HSE06's by our DFT code.", "As the Fermi level rises through the gap, the defect's charge goes from +2 to +1, then 0. (+2/+1) lies 2.02 eV above the valence-band top and 1.68 eV below the conduction-band bottom. (+1/0) lies 2.09 eV above the valence-band top and 1.61 eV below the conduction-band bottom. No negative state was found to be stable in the gap.", "Counting from the valence-band top, the study from r²SCAN's energies, in the same gap, has (+2/+1) at 1.96 eV; (+1/0) at 2.10 eV.", "At a charge of +2, its 4 nearest Be (at first 2.22 Å away) move about 0.5 Å outwards. At a charge of +1, with one unpaired electron and 71% of the atoms' spin on four Be, its 4 nearest Be (at first 2.22 Å away) move about 0.2 Å outwards. At a charge of 0, its 4 nearest Be (at first 2.22 Å away) move about 0.15 Å inwards.", "No run was made at a negative charge, since the search stops where PBEsol shows no level of the defect's own for more electrons, so such a state isn't ruled out.", "The charge +1 is stable by only 0.03 eV, which is within this method's error, so it may not be stable at all. HSE06 often makes so wide a gap too narrow, by a few tenths of an eV or, in the widest, by over 2 eV, so levels may lie further from one edge or both than is given, and one just inside the true gap may be missed."]}, "run_times": {"this_property": ["Our DFT code, r²SCAN single point (8 atoms, 75 k-points): 5 s on 4 vCPUs (Intel Xeon).", "Our DFT code, HSE06 single point with band energies (8 atoms, 75 k-points, bands at 1 k-point): 10 s on 16 vCPUs (AMD EPYC).", "Our DFT code, r²SCAN single point with band energies (8 atoms, 147 k-points, bands at 4 k-points): 6 s on 4 vCPUs (Intel Xeon).", "Our DFT code, r²SCAN DFPT Γ-point phonons, permittivity and Born charges with their ground state (8 atoms, 75 k-points, further k-points of its own for the field's response): 25 s on 4 vCPUs (AMD EPYC).", "pydefect, finite-size charge corrections, 8 runs: 2 to 3 s each on 4 vCPUs, summing to 17 s.", "Its runs, timed or not, include those on the perfect crystal, and the semilocal search for the defect's structures."]}}